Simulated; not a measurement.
{"material": "amorphous SiO₂/largely crystalline HfO₂ with an oxide layer of 75% Dy and 25% Rb", "family": "dipole layers between amorphous silica and largely crystalline hafnia", "design": {"dopant": "Rb", "codopant": "Dy", "share": 75}, "added_cations_1e14_per_cm2": {"Dy": 5.44, "Rb": 1.81}, "method": "Learned potentials made this structure. NEP89 quenched the two films, and PET-MAD relaxed them, and then, with every mass set to 25 u, melted the middle of the stack at 5000 K, held it at 3200 K for 4.5 ps, cooled it to 1400 K in 9 ps and then to 100 K, and relaxed it. r²SCAN in our DFT code at 500 eV (PAW, Γ point, dipole correction) then relaxed it for up to 12 steps, towards 0.12 eV/Å. Atoms tagged 0 stayed where the potentials put them, and those tagged 2 moved as one body. The undoped stacks' and crystalline oxides' values were calculated beforehand in our DFT code, with the same PAW files. A threshold shift is the vacuum step of a blank, which is the same stack with a layer of HfO₂, less this stack's. The learned potential is poor for open 4f shells, so it melted Y in place of Dy, and only the DFT relaxation tells the two apart. There Dy is trivalent, with its 4f electrons held in the core, so their levels are left out of the gap.", "check_against_measurements": "This method missed its check: for six elements, differences between mean shifts were 0.32 V off, where 0.25 was allowed and predicting no change gives 0.44. That supports a large change's direction, and not its size. The other quantities are unchecked. Measured with Dy alone, in other stacks: about −0.25 V from a 1 nm cap, of which an unknown share reached the interface (Van Elshocht et al., Journal of Vacuum Science and Technology B 27, 209, 2009). No measured shift was compared for Rb.", "limits": "There is no silicon channel, gate metal or fixed charge, and the layer was put at the interface by hand. The potentials have no explicit long-range electrostatics. PET-MAD's energies favour large dipoles more than r²SCAN's do, so it probably exaggerates differences between layers. The slab's free faces can set its gap. The melt's height is fixed by an assumed volume for each oxide, which the added thickness mostly repeats.", "note": "This is one small glass. Its step scatters from glass to glass by 0.6 to 1.2 V, depending on the layer, so only the mean of many is a prediction. A state's shares are as our DFT code divides it among the atoms, and another division would give other shares.", "caution": "Some of these results are doubtful; see the notes after them.", "zero_of_the_shifts": "The blank only adds HfO₂ to HfO₂, which should shift nothing, yet its vacuum step lies 0.26 ± 0.05 V from that of the stack with no layer, for an unknown cause. So the zero of these shifts is unsure by about that much, and those from the blank were mostly more negative than the measured ones.", "threshold_shift_of_all_cells_V": {"mean": -0.789, "standard_error": 0.092, "cells": 127, "mean_from_the_stack_with_no_layer": -0.521}, "r2SCAN": {"vacuum_step_hafnia_less_silica_eV": -1.001, "slab_gap_eV": 3.989, "highest_filled_state_shares": {"O": 0.96, "Si": 0.0, "Hf": 0.04, "Dy": 0.0, "Rb": 0.0}, "lowest_empty_state_shares": {"O": 0.48, "Si": 0.04, "Hf": 0.39, "Dy": 0.06, "Rb": 0.02}, "threshold_shift_V": -0.026, "largest_force_left_eV_per_angstrom": 0.101, "dopants": {"Dy": {"effective_coordination_number": 5.54, "oxygen_bond_angstrom": 2.297, "share_of_its_oxygens_on_Si": 0.43, "share_of_its_oxygens_on_Hf": 0.77}, "Rb": {"effective_coordination_number": 6.69, "oxygen_bond_angstrom": 2.974, "share_of_its_oxygens_on_Si": 0.71, "share_of_its_oxygens_on_Hf": 0.29}}, "Si_O_Si_bridges": 41, "oxygens_on_one_Si": 14, "O_O_bonds": 0}, "structure_from_the_learned_potentials": {"cell_angstrom": [10.5, 10.5, 29.0], "elements": "O Si O Si O O O O O O Si O Si O O O O Si O Si O O O Si O O Si O O O O Si Si Si O O Si O Si O O O O O O O Si Si Si O Si O Si Si O Si O O O O Si O Si Si O O O O O O Si O O Hf O O O O O O O Hf O O Hf O O Hf Hf Hf Hf O O O O O Hf O O O O O Hf O Hf Hf Hf O Hf O Hf Hf O O O Hf O Hf Hf O O O O Hf O O O O O O Hf O O Hf O O Hf O O Hf Hf O O O Dy Dy O O O O O Dy O O O O Rb Dy O Rb Dy Dy", "tags": "100011000101101101011011100110011111000111001110001001111000010000000100112112122211122211122211212112212121122112112112212212222112221121122211111111111111111111", "positions_angstrom": [[4.38, 5.129, 12.633], [8.499, 0.38, 6.379], [6.005, 5.307, 7.971], [9.253, 5.872, 6.914], [8.752, 2.708, 11.115], [7.168, 3.721, 9.546], [2.183, 1.842, 8.16], [8.112, 10.235, 7.822], [0.698, 2.908, 6.24], [6.089, 9.105, 9.468], [9.8, 2.844, 7.087], [0.428, 5.762, 9.884], [0.978, 1.911, 9.266], [5.594, 0.103, 7.353], [1.233, 3.206, 10.241], [9.148, 0.061, 11.323], [1.512, 9.627, 7.828], [5.496, 8.522, 10.903], [10.091, 1.973, 8.423], [9.615, 6.685, 9.726], [4.754, 4.238, 10.068], [7.318, 10.379, 5.367], [7.053, 0.941, 9.766], [4.32, 5.49, 11.048], [9.914, 8.261, 10.261], [7.854, 5.862, 6.082], [1.434, 7.113, 6.065], [1.225, 9.423, 11.784], [2.478, 8.204, 9.789], [1.994, 0.681, 5.799], [9.397, 4.352, 7.453], [4.254, 1.393, 15.064], [10.451, 9.774, 10.75], [2.96, 4.727, 16.832], [5.916, 1.55, 15.367], [6.435, 8.7, 12.194], [5.011, 2.874, 6.164], [5.503, 6.865, 5.864], [4.252, 7.87, 5.872], [8.577, 5.706, 10.587], [4.184, 10.308, 14.501], [0.79, 0.483, 10.012], [9.069, 6.907, 8.178], [4.816, 9.271, 5.156], [2.698, 7.62, 12.538], [4.085, 9.39, 11.3], [7.918, 4.166, 10.901], [2.5, 8.381, 8.22], [2.096, 2.129, 6.555], [8.59, 2.023, 6.357], [2.626, 8.662, 11.302], [5.71, 4.23, 5.583], [5.738, 3.947, 8.848], [1.349, 4.781, 10.811], [1.088, 4.774, 12.411], [7.939, 1.231, 11.135], [2.766, 5.525, 10.597], [1.685, 7.072, 7.684], [0.053, 6.23, 5.946], [9.991, 10.393, 6.073], [1.025, 9.971, 6.298], [7.095, 4.403, 12.242], [6.66, 10.376, 8.535], [6.28, 5.552, 6.37], [3.852, 8.416, 7.339], [5.303, 1.534, 5.282], [3.381, 3.003, 6.13], [5.571, 2.79, 7.709], [1.128, 8.597, 5.47], [3.479, 6.145, 17.532], [5.718, 0.02, 5.73], [2.946, 6.941, 5.379], [5.71, 1.445, 18.348], [7.927, 8.858, 16.858], [6.381, 9.193, 22.024], [6.445, 5.863, 17.803], [6.243, 8.379, 15.96], [6.379, 3.946, 22.025], [8.086, 10.274, 15.358], [8.132, 3.62, 23.836], [8.131, 8.871, 23.837], [4.629, 5.06, 22.319], [0.607, 1.384, 18.489], [1.104, 9.889, 20.23], [9.937, 10.23, 19.14], [9.88, 9.194, 22.021], [1.138, 1.178, 23.784], [8.13, 10.309, 22.311], [2.951, 5.855, 19.576], [2.827, 9.041, 19.596], [7.973, 5.085, 16.686], [9.883, 1.219, 21.83], [4.632, 1.178, 23.783], [2.878, 3.947, 22.026], [2.826, 3.815, 18.212], [6.64, 8.561, 18.726], [4.632, 10.308, 22.312], [4.481, 10.307, 20.093], [1.128, 3.618, 23.844], [9.848, 5.51, 17.918], [1.47, 10.274, 14.788], [6.38, 6.47, 21.834], [2.88, 7.724, 23.416], [8.058, 5.779, 20.118], [2.88, 2.471, 23.411], [5.2, 6.654, 16.162], [9.881, 2.473, 23.412], [8.478, 3.284, 17.67], [1.208, 0.498, 16.571], [1.126, 8.871, 23.838], [1.13, 5.058, 22.318], [9.906, 6.458, 19.742], [8.101, 0.234, 17.867], [2.883, 1.224, 21.824], [8.272, 10.461, 20.276], [2.671, 8.797, 14.243], [4.626, 3.618, 23.84], [6.18, 6.66, 19.684], [8.089, 1.748, 16.274], [9.884, 3.943, 22.025], [8.123, 1.181, 23.781], [1.07, 5.145, 20.147], [1.136, 6.43, 23.788], [1.129, 10.31, 22.311], [8.795, 7.083, 16.224], [2.885, 6.474, 21.831], [2.879, 9.198, 22.029], [9.88, 6.47, 21.834], [8.132, 6.43, 23.789], [10.181, 1.848, 16.087], [6.475, 10.495, 19.407], [6.379, 1.22, 21.825], [4.632, 8.867, 23.837], [6.381, 7.722, 23.416], [4.229, 7.553, 19.674], [2.7, 10.112, 17.948], [9.881, 7.726, 23.413], [1.368, 7.421, 14.923], [10.484, 9.512, 17.154], [6.378, 2.472, 23.409], [8.132, 5.06, 22.316], [4.631, 6.427, 23.793], [6.544, 5.615, 15.198], [1.605, 7.411, 19.008], [0.179, 3.418, 17.802], [3.666, 1.608, 18.588], [3.941, 7.385, 14.859], [3.193, 1.589, 16.34], [4.03, 4.691, 15.609], [4.021, 2.472, 13.908], [7.062, 1.174, 12.49], [6.4, 10.125, 13.889], [9.423, 8.202, 18.946], [7.87, 3.513, 15.272], [4.773, 5.163, 20.157], [1.453, 4.818, 16.227], [8.371, 6.802, 13.23], [5.899, 3.731, 13.916], [5.039, 6.931, 10.696], [0.397, 2.025, 13.115], [0.461, 7.261, 16.845], [2.565, 5.625, 13.845]]}, "structure_after_r2SCAN": {"cell_angstrom": [10.5, 10.5, 29.0], "elements": "O Si O Si O O O O O O Si O Si O O O O Si O Si O O O Si O O Si O O O O Si Si Si O O Si O Si O O O O O O O Si Si Si O Si O Si Si O Si O O O O Si O Si Si O O O O O O Si O O Hf O O O O O O O Hf O O Hf O O Hf Hf Hf Hf O O O O O Hf O O O O O Hf O Hf Hf Hf O Hf O Hf Hf O O O Hf O Hf Hf O O O O Hf O O O O O O Hf O O Hf O O Hf O O Hf Hf O O O Dy Dy O O O O O Dy O O O O Rb Dy O Rb Dy Dy", "tags": "100011000101101101011011100110011111000111001110001001111000010000000100112112122211122211122211212112212121122112112112212212222112221121122211111111111111111111", "positions_angstrom": [[4.266, 5.152, 12.561], [8.499, 0.38, 6.379], [6.005, 5.307, 7.971], [9.253, 5.872, 6.914], [8.722, 2.693, 11.118], [7.188, 3.716, 9.5], [2.183, 1.842, 8.16], [8.112, 10.235, 7.822], [0.698, 2.908, 6.24], [6.112, 9.065, 9.403], [9.8, 2.844, 7.087], [0.413, 5.722, 9.742], [0.976, 1.888, 9.254], [5.594, 0.103, 7.353], [1.225, 3.184, 10.212], [9.145, 0.048, 11.306], [1.512, 9.627, 7.828], [5.5, 8.479, 10.816], [10.091, 1.973, 8.423], [9.616, 6.668, 9.712], [4.758, 4.208, 10.068], [7.318, 10.379, 5.367], [7.034, 0.931, 9.76], [4.27, 5.487, 10.981], [9.95, 8.23, 10.295], [7.854, 5.862, 6.082], [1.434, 7.113, 6.065], [1.28, 9.433, 11.794], [2.445, 8.178, 9.768], [1.994, 0.681, 5.799], [9.397, 4.352, 7.453], [4.007, 1.384, 14.81], [10.46, 9.762, 10.769], [2.851, 4.641, 16.567], [5.653, 1.55, 15.127], [6.438, 8.639, 12.098], [5.011, 2.874, 6.164], [5.503, 6.865, 5.864], [4.252, 7.87, 5.872], [8.598, 5.682, 10.579], [3.921, 10.294, 14.279], [0.799, 0.465, 10.013], [9.069, 6.907, 8.178], [4.816, 9.271, 5.156], [2.708, 7.558, 12.409], [4.116, 9.388, 11.202], [7.897, 4.15, 10.877], [2.5, 8.381, 8.22], [2.096, 2.129, 6.555], [8.59, 2.023, 6.357], [2.668, 8.656, 11.245], [5.71, 4.23, 5.583], [5.738, 3.947, 8.848], [1.323, 4.776, 10.7], [0.996, 4.818, 12.276], [7.919, 1.215, 11.132], [2.742, 5.495, 10.454], [1.685, 7.072, 7.684], [0.053, 6.23, 5.946], [9.991, 10.393, 6.073], [1.025, 9.971, 6.298], [6.994, 4.41, 12.15], [6.66, 10.376, 8.535], [6.28, 5.552, 6.37], [3.852, 8.416, 7.339], [5.303, 1.534, 5.282], [3.381, 3.003, 6.13], [5.571, 2.79, 7.709], [1.128, 8.597, 5.47], [3.309, 6.07, 17.271], [5.718, 0.02, 5.73], [2.946, 6.941, 5.379], [5.449, 1.486, 18.11], [7.713, 8.884, 16.624], [6.166, 9.09, 21.683], [6.243, 5.856, 17.527], [6.052, 8.415, 15.654], [6.164, 3.844, 21.685], [7.891, 10.301, 15.132], [7.917, 3.518, 23.496], [7.916, 8.769, 23.496], [4.414, 4.958, 21.978], [0.408, 1.386, 18.234], [0.905, 9.838, 19.902], [9.72, 10.236, 18.876], [9.665, 9.092, 21.68], [0.923, 1.075, 23.443], [7.915, 10.206, 21.97], [2.737, 5.786, 19.269], [2.613, 8.973, 19.268], [7.783, 5.084, 16.434], [9.668, 1.117, 21.489], [4.417, 1.075, 23.442], [2.662, 3.845, 21.685], [2.635, 3.752, 17.947], [6.411, 8.567, 18.419], [4.417, 10.205, 21.971], [4.253, 10.248, 19.769], [0.913, 3.515, 23.503], [9.68, 5.512, 17.559], [1.176, 10.262, 14.567], [6.166, 6.368, 21.494], [2.665, 7.621, 23.075], [7.854, 5.717, 19.773], [2.665, 2.368, 23.07], [5.043, 6.668, 15.916], [9.666, 2.371, 23.071], [8.318, 3.292, 17.414], [0.983, 0.515, 16.328], [0.911, 8.768, 23.497], [0.915, 4.956, 21.978], [9.688, 6.408, 19.414], [7.864, 0.283, 17.613], [2.668, 1.122, 21.483], [8.04, 10.37, 19.968], [2.382, 8.79, 14.05], [4.411, 3.516, 23.499], [5.952, 6.634, 19.39], [7.92, 1.76, 16.012], [9.668, 3.84, 21.684], [7.908, 1.078, 23.44], [0.839, 5.06, 19.798], [0.922, 6.328, 23.447], [0.914, 10.208, 21.97], [8.571, 7.132, 15.991], [2.67, 6.371, 21.491], [2.664, 9.096, 21.688], [9.665, 6.367, 21.493], [7.917, 6.327, 23.449], [10.002, 1.894, 15.821], [6.243, 10.522, 19.118], [6.164, 1.118, 21.484], [4.417, 8.765, 23.496], [6.166, 7.619, 23.075], [4.026, 7.5, 19.373], [2.476, 10.053, 17.631], [9.666, 7.624, 23.072], [1.059, 7.398, 14.628], [10.223, 9.545, 16.897], [6.163, 2.37, 23.068], [7.917, 4.957, 21.976], [4.416, 6.325, 23.453], [6.387, 5.664, 14.934], [1.395, 7.355, 18.688], [0.032, 3.43, 17.492], [3.401, 1.557, 18.35], [3.616, 7.413, 14.814], [2.944, 1.586, 16.092], [3.975, 4.629, 15.395], [3.744, 2.458, 13.658], [6.99, 1.144, 12.438], [6.176, 10.081, 13.754], [9.222, 8.176, 18.66], [7.629, 3.515, 15.049], [4.568, 5.105, 19.833], [1.383, 4.708, 15.868], [8.318, 6.858, 13.106], [5.684, 3.726, 13.754], [5.008, 6.909, 10.599], [0.582, 2.085, 12.949], [0.215, 7.346, 16.594], [2.394, 5.621, 13.75]]}, "notes_on_the_results": {"known_limit": "Where our DFT code holds a lanthanide's 4f shell in the core, it uses pslibrary's PAW files with an added f projector. That projector was set by agreement with VASP, so a repeat in VASP isn't wholly independent. "}, "run_times": ["melt and quench of 2 cells with the learned potential PET-MAD, 64 runs (162 atoms): 2,013 to 7,165 s each on 4 vCPUs (AMD EPYC, Intel Xeon).", "r²SCAN relaxation in our DFT code, 127 runs (162 atoms): 134 to 1,082 s each on 16 vCPUs (AMD EPYC, Intel Xeon).", "HSE06 single point in our DFT code, 4 runs (162 atoms): 441 to 840 s each on 16 vCPUs (AMD EPYC, Intel Xeon)."]}